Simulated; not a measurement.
{"formula": "Ba4AsP2", "space_group": "I-42d", "property": "band gap", "method": {"name": "HSE06, without phonons or spin–orbit coupling", "program": "dft", "known_error": "In our tests HSE06 closed several narrow gaps, of up to 0.3 eV, and an optical one of 0.75 eV. A zero can also be false where the real crystal has a lower symmetry."}, "caution": "The crystal's structure or ground state is in some doubt; see the notes after the results.", "values": {"band_gap_eV": 0.0, "sizes_of_the_largest_moments_within_atomic_spheres_μB": {"As": 0.26, "P": 0.22}}, "structure": {"cell": {"a": 9.795, "c": 9.764}, "sites": [["Ba", "16e", 0.0715, 0.1776, 0.307], ["As", "4a", 0, 0, 0], ["P", "8d", 0.3744, 0.25, 0.125]], "relaxed_in": "r²SCAN+rVV10", "starting_structure": "a calculated one from the Alexandria database"}, "ground_state": {"method": "r²SCAN+rVV10", "program": "dft", "energy_above_hull_meV_per_atom": 62, "band_gap_eV": 0.0, "magnetic_order": "ferromagnetic", "kind_of_order_is_decided_in_this_method": false}, "notes_on_the_results": {"notes": ["It isn't counted as a half-metal in HSE06: the majority spin has a gap of 1.87 eV, but the Fermi level lies at or beyond its lower edge.", "The remaining notes are on the crystal's structure and ground state.", "The magnetic order is undecided, since the lowest states are too close to rank with confidence. DFT often gives a metal weak moments that the real one lacks, so this one's may not be real."]}, "run_times": {"this_property": ["HSE06 single point with band energies (14 atoms, 32 k-points, bands at 2 k-points, spin-polarised): 1.9 min on 16 vCPUs (AMD EPYC)."]}}